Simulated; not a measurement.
{"material": "amorphous Fe₆₁Ta₂₀Cr₁₉", "nominal_atomic_percent": {"Cr": 19.0, "Fe": 61.0, "Ta": 20.0}, "how_its_cells_were_made": "The learned potential PET-OMat-S 1.0 cooled 4 melts of about 100 atoms (starting temperature 1700 to 1800 K) at 13 to 14 K/ps, with its pressure corrected to DFT's, to 45% of their starting temperature, and then to 300 K in a few ps. VASP, in r²SCAN at one k-point, with collinear spin from a ferromagnetic start, then relaxed each glass's atoms and volume at 0 K. So fast a quench leaves more disorder than a real glass has, and the composition may really crystallise or unmix.", "cell": "Number 3 of 4. One cell's values scatter about the glass's.", "atoms_in_the_cell": {"Cr": 19, "Fe": 61, "Ta": 20}, "structure": {"method": "A learned potential's quench, relaxed in r²SCAN by VASP.", "cubic_cell_side_angstrom": 10.986, "positions_angstrom": {"Cr": [[10.18, 4.08, 10.79], [8.12, 4.13, 7.4], [2.65, 2.83, 7.44], [0.32, 5.29, 5.27], [10.08, 8.97, 6.55], [2.69, 0.51, 6.47], [6.91, 6.89, 3.6], [10.64, 10.44, 10.71], [8.49, 0.06, 10.49], [4.25, 7.68, 0.52], [7.92, 3.55, 1.28], [3.02, 0.51, 2.36], [5.95, 0.95, 9.51], [10.57, 9.69, 3.94], [9.84, 1.93, 1.22], [6.85, 7.53, 10.17], [6.9, 9.84, 6.37], [7.18, 5.81, 5.59], [9.15, 8.07, 2.67]], "Fe": [[3.25, 0.68, 9.03], [3.91, 3.0, 9.59], [8.99, 10.61, 2.05], [4.99, 10.57, 7.51], [6.52, 3.23, 5.49], [8.68, 10.98, 5.25], [8.37, 8.2, 5.03], [8.83, 8.5, 0.23], [5.97, 0.92, 5.1], [0.9, 5.73, 9.83], [7.43, 4.85, 10.23], [9.5, 6.31, 6.57], [9.48, 2.06, 6.46], [4.04, 6.52, 7.07], [3.34, 8.84, 7.09], [6.2, 3.37, 8.55], [10.43, 6.45, 0.67], [5.33, 0.81, 2.71], [7.12, 1.27, 1.15], [4.77, 4.28, 6.92], [2.67, 5.08, 8.41], [7.53, 4.57, 3.43], [1.45, 3.38, 9.72], [1.32, 2.25, 2.69], [3.26, 6.02, 2.27], [7.85, 7.84, 7.37], [9.26, 6.1, 4.0], [1.25, 4.32, 1.17], [4.42, 0.83, 0.33], [3.09, 5.16, 10.9], [5.45, 8.14, 8.17], [5.86, 3.04, 2.87], [1.5, 9.25, 5.64], [1.66, 0.28, 4.23], [6.75, 8.05, 1.57], [9.43, 8.8, 8.89], [9.17, 4.02, 5.24], [7.24, 1.41, 7.15], [4.37, 9.62, 9.84], [4.8, 7.73, 3.15], [0.57, 10.98, 1.97], [5.53, 7.84, 5.6], [7.04, 9.78, 8.93], [6.44, 10.06, 0.45], [10.96, 7.57, 4.86], [10.34, 1.19, 3.79], [4.82, 1.91, 7.2], [2.51, 4.74, 6.05], [1.89, 7.18, 0.59], [8.25, 5.99, 1.29], [10.63, 1.65, 9.83], [5.78, 3.17, 0.08], [0.37, 8.09, 10.0], [0.1, 0.16, 6.08], [6.71, 5.97, 7.92], [0.77, 1.56, 7.9], [0.05, 8.73, 1.42], [2.14, 4.39, 3.71], [2.27, 9.76, 0.17], [4.53, 9.68, 1.76], [2.89, 7.58, 9.3]], "Ta": [[1.76, 1.41, 0.1], [3.73, 2.29, 4.64], [1.31, 9.96, 8.42], [5.71, 5.51, 1.41], [4.98, 5.56, 9.5], [9.33, 6.3, 9.18], [3.65, 3.26, 1.77], [4.11, 9.97, 4.71], [0.84, 2.66, 5.33], [2.78, 7.08, 4.88], [6.84, 9.84, 3.43], [10.89, 4.16, 7.74], [8.35, 2.49, 9.58], [8.0, 1.91, 3.61], [1.03, 7.0, 7.42], [4.82, 5.07, 4.24], [0.74, 6.43, 2.83], [9.38, 0.14, 8.06], [10.25, 3.96, 2.9], [2.15, 8.91, 2.84]]}}, "density": {"method": "The volume that VASP's r²SCAN gave after the learned potential's quench.", "known_error": "Against 31 measured amorphous metals it was 3% high on average, and its root-mean-square error in a change was 9%.", "g_per_cm3": 10.0}}